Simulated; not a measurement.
{"material": "amorphous Si₄₄Ge₂₂S₃₄", "nominal_atomic_percent": {"Ge": 22.0, "S": 34.0, "Si": 44.0}, "how_its_cells_were_made": "A learned potential (a NEP) cooled 6 melts of about 100 atoms (starting temperature 1200 K) at 0.7 K/ps, under 0.3 GPa, and another, PET-MAD, annealed them. VASP, in r²SCAN+rVV10 without spin, then relaxed each glass's atoms and volume at 0 K. The melts were cooled under a load, which was chosen to bring six trial glasses near their measured densities. So fast a quench leaves more disorder than a real glass has, and the composition may really crystallise or unmix.", "cell": "Number 3 of 6. One cell's values scatter about the glass's.", "atoms_in_the_cell": {"Ge": 22, "S": 34, "Si": 44}, "structure": {"method": "A learned potential's quench, last relaxed in r²SCAN+rVV10 by our DFT code.", "cubic_cell_side_angstrom": 13.214, "positions_angstrom": {"Ge": [[11.25, 1.53, 7.83], [2.9, 5.28, 11.22], [4.77, 10.64, 2.44], [6.67, 4.5, 7.07], [2.47, 7.75, 10.8], [4.54, 3.99, 10.06], [6.9, 11.38, 7.56], [3.26, 12.63, 7.3], [2.81, 10.74, 4.06], [5.12, 3.61, 1.22], [0.73, 10.13, 2.82], [10.3, 8.52, 5.87], [12.66, 7.94, 5.8], [4.28, 9.65, 11.48], [12.99, 11.14, 7.57], [4.02, 5.81, 4.22], [0.41, 4.45, 4.63], [7.44, 0.65, 8.43], [7.92, 3.29, 8.82], [9.07, 9.92, 7.53], [3.51, 1.68, 4.19], [5.01, 1.0, 7.99]], "S": [[2.76, 11.4, 10.96], [10.5, 13.05, 9.14], [7.6, 0.11, 10.63], [11.48, 2.98, 9.55], [7.48, 6.39, 2.35], [5.75, 12.33, 12.89], [11.72, 2.33, 2.33], [10.69, 5.32, 2.24], [2.47, 7.21, 3.19], [0.57, 5.71, 8.49], [6.32, 11.28, 5.23], [0.59, 5.07, 1.15], [9.12, 6.48, 12.03], [9.74, 12.76, 1.88], [6.67, 0.51, 2.63], [12.25, 7.46, 12.47], [0.0, 12.42, 2.72], [12.0, 11.86, 5.64], [10.27, 8.65, 3.37], [6.77, 8.13, 10.1], [11.19, 10.12, 10.7], [2.76, 3.62, 7.02], [12.21, 0.54, 12.83], [6.35, 8.12, 5.72], [5.61, 6.9, 12.94], [0.46, 0.48, 10.16], [1.69, 2.05, 1.49], [8.66, 2.64, 0.48], [1.14, 3.85, 11.19], [3.65, 9.3, 0.74], [0.26, 1.38, 7.07], [8.76, 0.35, 5.35], [4.02, 6.79, 8.0], [3.92, 10.5, 7.75]], "Si": [[12.47, 2.31, 4.35], [6.76, 4.17, 10.79], [12.86, 5.7, 6.55], [10.93, 10.96, 8.72], [6.74, 0.05, 4.76], [4.12, 1.67, 10.21], [1.9, 1.85, 11.06], [8.81, 2.29, 4.42], [5.38, 1.72, 5.64], [1.17, 0.83, 13.02], [1.09, 8.02, 12.75], [4.42, 4.69, 7.82], [12.73, 5.84, 2.81], [7.45, 6.7, 6.91], [8.4, 7.84, 8.71], [10.05, 4.45, 8.92], [8.62, 1.37, 2.23], [11.86, 8.06, 10.43], [11.7, 0.32, 1.64], [2.97, 9.43, 6.1], [5.88, 0.86, 11.65], [6.8, 3.48, 4.93], [1.12, 13.0, 8.29], [0.92, 9.1, 7.2], [10.66, 2.77, 5.76], [6.69, 2.82, 12.77], [9.37, 6.52, 3.37], [2.26, 12.03, 12.94], [10.7, 4.87, 6.73], [3.99, 5.45, 0.12], [0.13, 0.19, 4.97], [12.5, 8.17, 3.45], [2.7, 3.86, 4.86], [4.32, 7.46, 6.0], [9.33, 6.36, 5.67], [9.98, 6.58, 10.02], [2.16, 6.58, 1.13], [7.05, 6.41, 11.38], [3.79, 1.63, 1.83], [0.67, 7.77, 9.16], [1.58, 10.01, 0.61], [4.12, 12.6, 1.06], [6.05, 4.89, 3.14], [2.42, 12.91, 5.03]]}}, "density": {"method": "The volume that VASP's r²SCAN+rVV10 gave after the learned potential's quench.", "known_error": "It was about 4% under the measured density in 32 chalcogenide glasses and films.", "g_per_cm3": 2.82}, "thermal_conductivity": {"method": "Calculated by the harmonic theory of Allen and Feldman, in r²SCAN+rVV10 without spin, by our plane-wave PAW DFT code. That relaxed the cell's atoms again at its volume, to 0.003 eV/Å, and found its force constants by perturbation theory, at 300 eV and Γ. They were interpolated to 4×4×4 wavevectors, with the long-ranged forces of the Born charges. A mode's diffusivity sums its couplings to the others by the heat flux, and we gave that sum's delta function a Gaussian's standard deviation of 0.77 meV, which is four spacings of the lower half of the modes. The modes have Bose–Einstein statistics, and the structure is frozen at every temperature. Anharmonicity, the long free paths of sound waves, any electrons' heat and a film's interfaces are left out.", "known_error": "It usually reads low, and it failed its check on changes. For about 35 chalcogenide glasses and films at room temperature, it gave a median of about 0.75 of the measured value, and 0.6 to 1.15 for eight in ten. Most bulk selenides read about 0.7, as did Ge₂Sb₂Te₅, the best-measured film, while one laboratory's films and two Te-rich glasses mostly read high. It followed the changes among bulk Ge–Ga–Se glasses, but among like tellurides it did worse than assuming none. Other temperatures are unchecked, and many such glasses soften or crystallise below 600 K.", "at_300_k_w_per_m_k": 0.341, "along_x_y_and_z_at_300_k_w_per_m_k": [0.359, 0.335, 0.329], "by_temperature_w_per_m_k": {"100 K": 0.255, "150 K": 0.299, "200 K": 0.321, "250 K": 0.333, "300 K": 0.341, "400 K": 0.349, "500 K": 0.354, "600 K": 0.356}}, "dielectric_response": {"method": "Perturbation theory in r²SCAN+rVV10 by our DFT code, on one shifted k-point, with the ions' part from the harmonic modes at Γ. One soft mode can dominate that part in a cell.", "known_error": "These weren't checked against measurements, and defect levels in a quenched cell's gap can inflate them. In 99 chalcogenide cells the electronic constant was a median 6% above that of a method in VASP, and the static one 9%. In this cell, the program warned that the k-points may be too few for this response.", "electronic_dielectric_constant": 9.42, "static_dielectric_constant": 12.0, "mean_born_charges_e": {"Ge": 0.61, "S": -1.83, "Si": 1.11}}, "run_times": ["r²SCAN+rVV10 relaxation, perturbation theory with a field and Allen–Feldman sums in our DFT code (100 atoms): 422 s on 16 vCPUs (AMD EPYC)."]}